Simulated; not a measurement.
{"formula": "Na6CdSi2", "space_group": "C2/m", "property": "spin–orbit splittings at the band edges", "method": {"name": "r²SCAN with spin–orbit coupling", "program": "dft", "known_error": "In our tests on 11 semiconductors with no atom heavier than tellurium, r²SCAN's split-off energies were typically 5% under the measured ones (in Carrier and Wei, arXiv:cond-mat/0403409), while its gaps are usually too narrow, and its spin splittings have had only one test against measurement (Sakano et al., arXiv:1205.3005)."}, "notes": ["The bands, and so the gap, were made self-consistent with spin–orbit coupling, with no atom moved.", "The crystal has an inversion, which with time reversal keeps every level twofold, so no band's spins are split.", "Coordinates of k are in the reciprocal axes of the conventional cell."], "caution": "The crystal's structure or ground state is in some doubt; see the notes after the results.", "structure": {"cell": {"a": 9.956, "b": 5.182, "c": 9.081, "beta": 99.94}, "sites": [["Na", "4i", 0.1797, 0, 0.5815], ["Na", "4i", 0.2912, 0, 0.9206], ["Na", "4i", 0.4746, 0, 0.2728], ["Cd", "2a", 0, 0, 0], ["Si", "4i", 0.1571, 0, 0.2496]], "relaxed_in": "r²SCAN", "starting_structure": "a calculated one from the Open Quantum Materials Database"}, "values": {"r²SCAN_gap_without_the_coupling_eV": 0.12, "r²SCAN_gap_with_the_coupling_eV": 0.12, "valence_top_at": "zone-boundary point k = (0, 0, 0.5)", "conduction_bottom_at": "near k = (0.5, 0.48, 0.27)", "valence_spin_splitting_meV": 0, "valence_spin_splitting_coefficient_α_eV_Å": 0, "conduction_spin_splitting_meV": 0, "conduction_spin_splitting_coefficient_α_eV_Å": 0}, "ground_state": {"method": "r²SCAN", "program": "dft", "energy_above_hull_meV_per_atom": 30, "magnetic_order": "none"}, "notes_on_the_results": {"notes": ["Without the coupling, neither edge is a threefold level that lies clear of the other bands, so no split-off energy is given.", "The remaining notes are on the crystal's structure and ground state.", "In r²SCAN, a gap as narrow as this crystal's is often half the real one, or less."]}, "run_times": {"this_property": ["r²SCAN+SOC single point with band energies (9 atoms, 72 k-points, with a search for the band edges over many further k-points): 11 s on 16 vCPUs (Intel Xeon)."]}}